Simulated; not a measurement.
{"formula": "Ba2Mg", "space_group": "P4/mmm", "property": "plasma frequency and Fermi velocity", "method": {"name": "r²SCAN", "program": "The DFT code and BoltzTraP2 26.3.1", "known_error": "In our tests on 28 metals, its plasma frequencies missed the measured ones by 13% in the median and were mostly too high, most of all in the magnets Fe and FeSn, at 1.7 and 2.6 times the measured."}, "notes": ["BoltzTraP2 interpolated the bands from 180 irreducible k-points. The sums over the Fermi surface are at 300 K, without spin–orbit coupling. The plasma frequency is Drude's, unscreened. All electrons are taken to have one mean free path λ, which isn't calculated. Correlations that make electrons heavier are left out.", "These are the figures of the magnetic order that is given, and can change much with that order."], "caution": "The crystal's structure or ground state is in some doubt; see the notes after the results.", "structure": {"cell": {"a": 4.363, "c": 15.952}, "sites": [["Ba", "1a", 0, 0, 0], ["Ba", "1d", 0.5, 0.5, 0.5], ["Ba", "2g", 0, 0, 0.2766], ["Mg", "2h", 0.5, 0.5, 0.1389]], "relaxed_in": "r²SCAN", "starting_structure": "a calculated one from the Alexandria database"}, "values": {"plasma_frequency_eV": 2.57, "rms_fermi_velocity_1e5_m_per_s": 3.7, "resistivity_times_mean_free_path_1e-16_ohm_m2": 30.4, "lowest_plasma_frequency_eV": 1.9, "highest_plasma_frequency_eV": 2.85, "resistivity_times_mean_free_path_along_best_axis_1e-16_ohm_m2": 24.4, "resistivity_times_mean_free_path_along_worst_axis_1e-16_ohm_m2": 59.9}, "ground_state": {"method": "r²SCAN", "program": "dft", "energy_above_hull_meV_per_atom": 16, "magnetic_order": "ferromagnetic", "kind_of_order_is_decided_in_this_method": false}, "notes_on_the_results": {"notes": ["The plasma frequency is 2.85 eV in the ab plane and 1.90 along c, with a root mean square of 2.57.", "The resistivity times λ is 24.4 × 10⁻¹⁶ Ω m² in the ab plane and 59.9 along c, with a harmonic mean of 30.4.", "The mean plasma frequency is 1.88 eV for the majority spin and 1.75 eV for the minority spin, which add in squares. In these sums the two spins have 0.55 and 0.39 states per eV and atom, with root-mean-square velocities of 3.54 and 3.91 × 10⁵ m/s. With one relaxation time, the current's spin polarisation is 7%, in favour of the majority spin.", "The remaining notes are on the crystal's structure and ground state.", "Another structure of this formula, one built by analogy in space group I4/mmm, lies 9 meV per atom below the crystal.", "The magnetic order is undecided, since a rougher run with opposed spins, which are slight within the atomic spheres, ended near or below parallel spins and wasn't followed up. DFT often gives a metal weak moments that the real one lacks, so this one's may not be real."]}, "run_times": {"this_property": ["r²SCAN single point with band energies, 5 runs (6 atoms, 288 k-points, spin-polarised): from 16 s (bands at 40 k-points) to 32 s (bands at 320 k-points) on 16 vCPUs (AMD EPYC), summing to 1.9 min.", "BoltzTraP2, band interpolation and Boltzmann transport, 3 runs (6 atoms, 13 bands): from 4 s (40 irreducible k-points) to 5 s (180 irreducible k-points) on 4 vCPUs (AMD EPYC), summing to 13 s.", "Together these used 32 vCPU-minutes."]}}